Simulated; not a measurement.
{"formula": "Sc3CuZn", "space_group": "Cmcm", "property": "electric field gradients and quadrupole couplings", "method": {"name": "r²SCAN", "program": "dft", "known_error": "In our tests on 74 crystals, none a known magnet or with a U, 83 quadrupole couplings lay typically 10% from the measured ones, but small ones can be far off, and in four salts with nearly degenerate d orbitals Fe's Mössbauer splittings were mostly 1.6 to 3 times too large."}, "notes": ["The gradients are those of the magnetic state, whose order, uneven filling of the orbitals or slight distortion can give a site a gradient or an asymmetry that the structure's symmetry forbids.", "The remaining notes are on the crystal's structure and ground state.", "r²SCAN can give a metal moments that are too large, or that the real one lacks, and can choose the wrong order."], "caution": "Some of these results are doubtful; see the notes after them.", "structure": {"cell": {"a": 4.683, "b": 17.528, "c": 4.68}, "sites": [["Sc", "4c", 0, 0.0639, 0.25], ["Sc", "4c", 0, 0.2497, 0.25], ["Sc", "4c", 0, 0.4351, 0.25], ["Cu", "4c", 0, 0.6561, 0.25], ["Zn", "4c", 0, 0.845, 0.25]], "relaxed_in": "r²SCAN", "starting_structure": "a calculated one from the Alexandria database"}, "values": {"sites": null}, "ground_state": {"method": "r²SCAN", "program": "dft", "energy_above_hull_meV_per_atom": 43, "magnetic_order": "antiferromagnetic"}, "notes_on_the_results": {"notes": ["The gradients are for atoms at rest. Vzz is the tensor's principal value of largest size, in 10²¹ V/m², and η its asymmetry. C_Q is the size of eQVzz/h, for ⁶³Cu, which has spin 3/2 and Q = −220 mb (Stone, IAEA, INDC(NDS)-0833, 2021). A site's number counts its element's sites in the structure's order. None is given as a value, since a gradient at Cu didn't settle.", "The gradient at Cu didn't settle, since its Vzz of about +0.08 changes by 0.06 on a coarser mesh of k-points.", "Vzz at other sites: Sc1 +0.99, Sc2 +0.25, Sc3 +1.07, Zn −0.72.", "At another element's site that isn't called unsure, a coarser mesh of k-points may change the gradient by up to a quarter, or by 0.04 × 10²¹ V/m² where it is small."]}, "run_times": {"this_property": ["r²SCAN single point with electric field gradients, 2 runs (20 atoms, spin-polarised): 73 s (256 k-points) and 95 s (484 k-points) on 16 vCPUs (AMD EPYC)."]}}